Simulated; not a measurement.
{"formula": "LaMoN3", "space_group": "R3c", "property": "Seebeck coefficient against doping and temperature", "of": {"carriers": "holes"}, "method": {"name": "Boltzmann equation at a constant relaxation time, on HSE06's bands with spin–orbit coupling, as our own script fitted them to its levels and r²SCAN's", "program": "The DFT code and BoltzTraP2 26.3.1", "known_error": "In our only tests with gaps over 1 eV in r²SCAN, on three oxides and TiCoSb, whose gaps reach 2.2 eV, it fell short of all 14 measured coefficients, typically by a third."}, "notes": ["BoltzTraP2 interpolated the bands from 486 k-points that symmetry leaves distinct, and misses further points near the edges by about 2 meV.", "Each mass is that of one parabolic band with as many holes and the same conductivity or Seebeck coefficient.", "The values without an axis are for grains of all orientations side by side.", "While one sign of carrier conducts, the coefficient depends on how the relaxation time changes with energy, and not on its length. The second set of values has scattering in proportion to the density of states, which in doped crystals missed measurements by more, nearly always falling short, and sometimes had the wrong sign.", "Doping only moves the Fermi level in the static crystal's bands, which is crude at 10²¹ per cm³. Phonon drag and polarons are left out, and whether the crystal can be so doped or so heated isn't calculated.", "The remaining notes are on the crystal's structure and ground state.", "The gap in r²SCAN is typically 20 to 30% too narrow, by our tests."], "caution": "Some of these results are doubtful; see the notes after them.", "values": {"net_doping_per_cm3": [1e+18, 1e+19, 1e+20, 1e+21], "seebeck_coefficient_microvolt_per_K": {"300 K": [616, 418, 226, 81], "600 K": [716, 517, 322, 150], "900 K": [775, 577, 380, 194]}, "seebeck_coefficient_with_scattering_by_density_of_states_microvolt_per_K": {"300 K": [563, 366, 179, 36], "600 K": [650, 452, 256, 84], "900 K": [704, 506, 310, 128]}, "seebeck_coefficient_by_axis_microvolt_per_K": {"a": {"300 K": [614, 417, 225, 78], "600 K": [712, 514, 318, 146], "900 K": [771, 572, 376, 191]}, "c": {"300 K": [618, 420, 229, 86], "600 K": [722, 524, 329, 158], "900 K": [782, 584, 387, 201]}}, "conductivity_over_relaxation_time_1e18_per_ohm_m_s": {"300 K": [0.024, 0.24, 2.4, 22], "600 K": [0.022, 0.22, 2.2, 21], "900 K": [0.02, 0.2, 2.0, 19]}, "conductivity_over_relaxation_time_by_axis_1e18_per_ohm_m_s": {"a": {"300 K": [0.024, 0.24, 2.4, 22], "600 K": [0.022, 0.22, 2.2, 20], "900 K": [0.019, 0.19, 1.9, 18]}, "c": {"300 K": [0.024, 0.24, 2.4, 23], "600 K": [0.023, 0.23, 2.3, 22], "900 K": [0.022, 0.22, 2.1, 21]}}, "undoped_seebeck_coefficient_microvolt_per_K": {"900 K": -213}, "undoped_seebeck_coefficient_with_scattering_by_density_of_states_microvolt_per_K": {"900 K": -154}, "undoped_seebeck_coefficient_by_axis_microvolt_per_K": {"a": {"900 K": -198}, "c": {"900 K": -239}}, "undoped_conductivity_over_relaxation_time_1e18_per_ohm_m_s": {"900 K": 0.00014}, "undoped_conductivity_over_relaxation_time_by_axis_1e18_per_ohm_m_s": {"a": {"900 K": 0.00014}, "c": {"900 K": 0.00016}}, "undoped_carriers_of_each_sign_per_cm3": {"900 K": 3000000000000000.0}, "fermi_level_below_the_valence_band_top_eV": {"300 K": [-0.12, -0.06, 0.01, 0.13], "600 K": [-0.3, -0.18, -0.06, 0.1], "900 K": [-0.5, -0.32, -0.14, 0.06]}, "conductivity_mass_in_electron_masses": {"300 K": [1.2, 1.2, 1.2, 1.3], "600 K": [1.3, 1.3, 1.3, 1.4], "900 K": [1.4, 1.4, 1.4, 1.5]}, "seebeck_mass_in_electron_masses": {"300 K": [2.6, 2.6, 2.6, 2.8], "600 K": [2.8, 2.8, 2.8, 3.1], "900 K": [2.9, 3.0, 3.0, 3.1]}, "highest_power_factor_over_relaxation_time_1e10_W_per_m_K2_s": {"300 K": 15, "600 K": 47, "900 K": 71}, "doping_at_that_power_factor_per_cm3": {"300 K": 4e+20, "600 K": 1e+21, "900 K": 1e+21}, "seebeck_coefficient_at_that_power_factor_microvolt_per_K": {"300 K": 129, "600 K": 150, "900 K": 194}, "gap_of_these_bands_eV": 1.91}, "structure": {"cell": {"a": 5.694, "c": 14.031}, "sites": [["La", "6a", 0, 0, 0], ["Mo", "6a", 0, 0, 0.247], ["N", "18b", 0.1147, 0.335, 0.3561]], "relaxed_in": "r²SCAN", "starting_structure": "a calculated one from the Materials Project"}, "ground_state": {"method": "r²SCAN", "program": "dft", "energy_above_hull_meV_per_atom": 0, "magnetic_order": "none"}, "notes_on_the_results": {"notes": ["The bands are r²SCAN's, corrected by a fit to HSE06's own levels at 54 k-points. Near the edges the fit misses a point that is left out of it by about 3 meV, on average.", "The bands have a gap of 1.91 eV, against a gap of 1.37 eV in r²SCAN with spin–orbit coupling. HSE06 places f bands only roughly, so these results would be unreliable if the narrow f bands of La lay near a band edge, which this calculation doesn't tell.", "Within 0.3 eV of their top, the valence bands have maxima at the zone-boundary point k = (0, 0.5, 1) (3 valleys). Here k is in the reciprocal axes of the conventional cell. Valleys with a barrier of under 15 meV between them count as one.", "The undoped values hang on the gap, and the coefficient above all on the assumption that electrons and holes have the same relaxation time. At 900 K they hold only for a perfect crystal, since a real one's defects can outnumber so few carriers. At 900 K the coefficient can be tens of μV/K off, since the sums count no state over 18 kT from the Fermi level. At 300 and 600 K the gap is too wide for the sums to give them.", "The highest power factor is sought among the dopings of 10¹⁷ to 10²¹ per cm³ that give the coefficient the carriers' own sign, and leave the Fermi level within 0.5 eV of the gap. At 600 and 900 K it is still rising at one of those limits."]}, "run_times": {"this_property": ["r²SCAN+SOC single point with band energies, 5 runs (10 atoms, 4×4×4 k-mesh): from 20 s (bands at 44 k-points) to 36 s (bands at 133 k-points) on 16 vCPUs (Intel Xeon), summing to 2.4 min.", "r²SCAN+SOC single point with band energies, 3 runs (10 atoms, 4×4×4 k-mesh): from 20 s (bands at 6 k-points) to 28 s (bands at 14 k-points) on 4 vCPUs (Intel Xeon), summing to 70 s.", "Gaussian-process model of a hybrid's correction to the bands, 3 runs: 3 to 5 s each on 4 vCPUs (AMD EPYC), summing to 13 s.", "HSE06+SOC single point with band energies, 2 runs (10 atoms, 3×3×3 k-mesh, light settings): 2.2 min (bands at 20 k-points) and 3.1 min (bands at 28 k-points) on 16 vCPUs (Intel Xeon).", "BoltzTraP2, band interpolation and Boltzmann transport (10 atoms, 16 bands, 486 irreducible k-points): 9 s on 4 vCPUs (AMD EPYC).", "BoltzTraP2, band interpolation and search for valleys (10 atoms, 16 bands, 486 irreducible k-points): 5 s on 4 vCPUs (AMD EPYC).", "Together these used 2.2 vCPU-hours."]}}